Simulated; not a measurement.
{"formula": "LaSn", "space_group": "Cmmm", "property": "electric field gradients and quadrupole couplings", "method": {"name": "r²SCAN", "program": "dft", "known_error": "In our tests on 74 crystals, none a known magnet or with a U, 83 quadrupole couplings lay typically 10% from the measured ones, but small ones can be far off, and in four salts with nearly degenerate d orbitals Fe's Mössbauer splittings were mostly 1.6 to 3 times too large."}, "notes": ["The gradients are for atoms at rest. Vzz is the tensor's principal value of largest size. A coupling is the size of eQVzz/h, for the isotope's tabulated quadrupole moment Q (Stone, IAEA, INDC(NDS)-0833, 2021).", "Spin–orbit coupling is left out, which can move the gradients at and beside Sn. In our tests it moved some heavy elements' by next to nothing, and Bi's in Bi₂Se₃ by over half.", "The gradients are those of the magnetic state, whose order, uneven filling of the orbitals or slight distortion can give a site a gradient or an asymmetry that the structure's symmetry forbids. Where it makes a site's atoms differ, the largest is given. An NQR line leaves out the hyperfine field of that order, which would split it."], "caution": "Some of these results are doubtful; see the notes after them.", "values": {"sites": {"La": {"Vzz_1e21_V_per_m2": 6.0, "asymmetry": 0.88, "Vzz_axis": "along c (towards a neighbouring La)", "isotope": "139La", "quadrupole_coupling_size_MHz": 29.9, "highest_NQR_line_MHz": 5.87}, "Sn": {"Vzz_1e21_V_per_m2": -20.5, "asymmetry": 0.28}}}, "structure": {"cell": {"a": 7.378, "b": 9.182, "c": 3.544}, "sites": [["La", "4i", 0, 0.2233, 0], ["Sn", "4h", 0.2885, 0, 0.5]], "relaxed_in": "r²SCAN", "starting_structure": "a calculated one from the Alexandria database"}, "ground_state": {"method": "r²SCAN", "program": "dft", "energy_above_hull_meV_per_atom": 91, "magnetic_order": "antiferromagnetic"}, "notes_on_the_results": {"notes": ["At Sn, a coarser mesh of k-points may change the gradient by up to a quarter, or by 0.04 × 10²¹ V/m² where it is small.", "Where the asymmetry is near 1, Vzz's sign and axis say little.", "The remaining notes are on the crystal's structure and ground state.", "The crystal lies 91 meV per atom above another structure of this formula, in space group Cmcm.", "Only some starts reach its moments, and DFT often gives such a metal moments that the real one lacks, so this one's may not be real."]}, "run_times": {"this_property": ["r²SCAN single point with electric field gradients, 2 runs (4 atoms, spin-polarised): 5.5 min (3,264 k-points) and 5.7 min (8,550 k-points) on 16 vCPUs (Intel Xeon)."]}}